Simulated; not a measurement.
{"formula": "AgVI4", "space_group": "C2/m", "property": "relaxed structure and formation energy", "method": {"name": "r²SCAN+U+rVV10 (U = 1 eV on V)", "program": "our DFT code", "known_error": "On oxides and halides with a U in our tests, it missed measured formation enthalpies by 0.03 eV per atom and volumes by 2% on average. Its competing phases and elements may have used any of our builds. Put on one zero, their energies agreed within 0.13 meV per atom in nine of ten, but about one magnetic run in fifty ended in another state."}, "notes": ["A learned potential took the relaxation's first steps, and DFT finished it. No distortion of lower symmetry was looked for, except any that an order of spins or orbitals brings, so the crystal may be unstable against one.", "The values with spin–orbit coupling rest on a further run, with no atom moved and the spins started along c. All the others leave it out. In our tests on six compounds, our DFT code and VASP differed by 0.01 eV per atom on average in the coupling's effect on the formation energy.", "The hull is built from a list of measured and predicted phases of these elements, in the same method. Most of those were relaxed by a learned potential and then loosely by DFT, which in a few left the potential's cell as it was.", "The energies of the metals with a U, and of O₂, F₂ and Cl₂, each have a shift that is fitted to measured formation enthalpies.", "The states at the Fermi level are averaged over about 0.1 eV.", "A label such as I1 counts that element's sites, in the structure's order.", "The formation energy is relative to fcc Ag, V's fitted energy and solid I₂.", "Our list of phases has no other structure of this formula, so none was compared.", "r²SCAN+U+rVV10 can choose the wrong magnetic order, or give one to a crystal that really has none."], "caution": "Some of these results are doubtful; see the notes after them.", "structure": {"cell": {"a": 14.963, "b": 4.08, "c": 7.34, "beta": 118.61}, "sites": [["Ag", "2a", 0, 0, 0], ["V", "2d", 0, 0.5, 0.5], ["I", "4i", 0.1264, 0, 0.4817], ["I", "4i", 0.3817, 0, 0.0651]], "relaxed_in": "r²SCAN+U+rVV10 (U = 1 eV on V)", "before_relaxation": {"source": "a calculated one from the Alexandria database", "space_group": "C2/m", "cell": {"a": 15.896, "b": 4.119, "c": 7.59, "beta": 118.16}, "sites": [["Ag", "2a", 0, 0, 0], ["V", "2d", 0, 0.5, 0.5], ["I", "4i", 0.1172, 0, 0.4847], ["I", "4i", 0.3938, 0, 0.0885]]}}, "values": {"formation_energy_eV_per_atom": -0.468, "energy_above_hull_meV_per_atom": 12, "band_gap_eV": 0.0, "states_at_fermi_level_per_eV_per_atom": 0.56, "unenhanced_sommerfeld_coefficient_mJ_per_K2_per_mol_of_atoms": 1.33, "density_g_per_cm3": 5.63, "volume_Å3_per_atom": 32.79, "magnetic_order": "ferromagnetic", "kind_of_order_is_decided_in_this_method": true, "net_moment_μB_per_formula_unit": 2.0, "formation_energy_with_spin_orbit_eV_per_atom": -0.456, "band_gap_with_spin_orbit_eV": 0.0, "states_at_fermi_level_with_spin_orbit_per_eV_per_atom": 0.62, "dimensions_of_bonding": 2, "is_polar": false, "nearest_neighbours_Å": {"V–I": 2.81, "Ag–I": 2.89}, "neighbours": {"Ag": "6 I (4 at 2.89 and 2 at 3.11 Å) [AgI₆ octahedron, angles 84 to 96°]", "V": "6 I (2 at 2.81 and 4 at 2.83 Å) [VI₆ octahedron]", "I1": "2 V at 2.83 Å and 1 Ag at 3.11 Å", "I2": "1 V at 2.81 Å and 2 Ag at 2.89 Å"}, "lowest_mixture_of_other_formulas": [{"formula": "VI3", "space_group": "P-1", "share_of_atoms": 0.667, "formation_energy_eV_per_atom": -0.585, "structure_is_by_analogy": true}, {"formula": "AgI", "space_group": "P6_3mc", "share_of_atoms": 0.333, "formation_energy_eV_per_atom": -0.269, "structure_is_from": "the Materials Project"}], "energy_above_that_mixture_meV_per_atom": 12}, "notes_on_the_results": {"notes": ["Through its 6 I, Ag shares edges with 2 Ag and 4 V. Through its 6 I, V shares edges with 4 Ag and 2 V.", "The strongest bonds, judged by their lengths, form layers, and the shortest contact between those is I–I at 4.12 Å.", "Occupations of the d shells' natural orbitals, out of 1 for each spin, with U = 1 eV on V: V, majority 0.99, 0.96, 0.72, 0.28, 0.25 and minority 0.18, 0.17, 0.04 × 2, 0.03.", "The electrons with a U may settle in several states, and this is the lowest that a search found in this cell.", "The crystal comes out as a metal with its U, which suits insulators: a U favours moments, and an order of charges or orbitals that would open a gap can be missed."]}, "run_times": {"relaxation_and_ground_state": ["The learned potential PET-OMat, first guess at the structure, which DFT may not use (6 atoms): 7 s on 4 vCPUs (AMD EPYC).", "Our DFT code, r²SCAN+U+rVV10 single point, 8 runs (6 atoms): from 9 s (36 k-points, spin-polarised, light settings) to 31 s (48 k-points, spin-polarised) on 4 vCPUs (Intel Xeon), summing to 2.5 min.", "Our DFT code, r²SCAN+U+rVV10 single point, 9 runs (spin-polarised, light settings): from 10 s (12 atoms, 48 k-points) to 57 s (24 atoms, 24 k-points) on 16 vCPUs (Intel Xeon), summing to 3.8 min.", "Our DFT code, r²SCAN+U+rVV10 search for the lowest filling of the orbitals, 2 runs (6 atoms, spin-polarised, light settings): 24 s (16 k-points) and 2.1 min (15 k-points) on 4 vCPUs (Intel Xeon).", "Our DFT code, r²SCAN+U+rVV10 relaxation, 4 runs (spin-polarised): from 15 s (6 atoms, 200 k-points, 2 steps) to 86 s (12 atoms, 240 k-points, 4 steps) on 16 vCPUs (Intel Xeon), summing to 3.1 min.", "Our DFT code, r²SCAN+U+rVV10 single point with band energies, 2 runs (6 atoms, 480 k-points, spin-polarised): 26 s (bands at 12 k-points) and 35 s (bands at 296 k-points) on 16 vCPUs (Intel Xeon).", "Our DFT code, r²SCAN+U+rVV10 single point with density of states (6 atoms, 108 k-points, 864-point k-mesh for the density of states, spin-polarised): 19 s on 16 vCPUs (Intel Xeon).", "Our DFT code, r²SCAN+U+rVV10+SOC single point with density of states (6 atoms, 108 k-points, 864-point k-mesh for the density of states): 97 s on 16 vCPUs (Intel Xeon).", "Together these used 3.0 vCPU-hours."]}}